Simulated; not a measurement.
{"formula": "Li2ZnGe", "space_group": "F-43m", "property": "relaxed structure and ground state", "method": {"name": "r²SCAN", "program": "dft", "in_general": "The crystal is relaxed with density functional theory in a plane-wave PAW code, using r²SCAN, a meta-GGA functional, with spin. DFT starts from a learned potential's guess (PET-MAD or PET-OMat) where that lies near the starting structure, and from the starting structure too where the guess goes far. A few collinear magnetic orders are tried wherever a moment survives, and the relaxation keeps the starting symmetry unless such an order lowers it. All this is at 0 K, for perfectly ordered crystals, without zero-point energy, spin–orbit coupling, a Hubbard U or long-range dispersion forces."}, "values": {"volume_Å3_per_atom": 14.18, "density_g_per_cm3": 4.45, "formation_energy_eV_per_atom": -0.361, "cohesive_energy_eV_per_atom": 2.49, "band_gap_eV": 0.29, "least_direct_gap_eV": 0.97, "magnetic_order": "none"}, "structure": {"cell": {"a": 6.099}, "sites": [["Li", "4a", 0, 0, 0], ["Li", "4c", 0.25, 0.25, 0.25], ["Zn", "4b", 0.5, 0.5, 0.5], ["Ge", "4d", 0.75, 0.75, 0.75]], "relaxed_in": "r²SCAN", "starting_structure": "a measured one from the Crystallography Open Database", "before_relaxation": {"space_group": "F-43m", "cell": {"a": 6.114}, "sites": [["Li", "4a", 0, 0, 0], ["Li", "4c", 0.25, 0.25, 0.25], ["Zn", "4b", 0.5, 0.5, 0.5], ["Ge", "4d", 0.75, 0.75, 0.75]]}}, "measured": ["Measured at an unlisted temperature: a = 6.114 Å (Solid State Sciences 8, 208, 2006; COD 1528672). The relaxed volume is 0.7% smaller."], "notes_on_the_results": {"notes": ["Relaxed Li₂ZnGe: space group F-43m, 4 atoms in the primitive cell, 14.18 Å³ per atom, 4.45 g/cm³", "Neighbours: Li1 has 4 Li at 2.64 Å, 4 Ge at 2.64 Å and 6 Zn at 3.05 Å. Li2 has 4 Zn at 2.64 Å, 4 Li at 2.64 Å and 6 Ge at 3.05 Å. Zn has 10 Li (4 at 2.64 and 6 at 3.05 Å) and 4 Ge at 2.64 Å. Ge has 10 Li (4 at 2.64 and 6 at 3.05 Å) and 4 Zn at 2.64 Å.", "Formation energy: −0.361 eV per atom, from bcc Li (space group Im-3m), hcp Zn (space group P6_3/mmc) and Ge (space group Fd-3m).", "Magnetism: no moments survive from a start with parallel spins.", "Band gap (r²SCAN): 0.29 eV, indirect, from Γ to X. The least direct gap is 0.97 eV, at Γ."]}, "run_times": {"this_calculation": ["r²SCAN single point, 5 runs (4 atoms): from 2 s (6×6×6 k-mesh, light settings) to 3 s (6×6×6 k-mesh, spin-polarised, light settings) on 4 vCPUs (AMD EPYC), summing to 14 s.", "r²SCAN relaxation (4 atoms, 7×7×7 k-mesh, 4 steps): 3 s on 4 vCPUs (AMD EPYC).", "r²SCAN single point with band energies, 2 runs (4 atoms, 7×7×7 k-mesh): 2 s (bands at 12 k-points) and 3 s (bands at 84 k-points) on 4 vCPUs (AMD EPYC).", "Together these used 88 vCPU-seconds."]}}